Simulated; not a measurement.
{"formula": "BaCaGa4O8", "space_group": "Imm2", "property": "lattice thermal conductivity", "of": {"temperature_K": 300}, "method": {"name": "the phonons' Boltzmann equation with three-phonon, four-phonon and isotope scattering, and wave-like tunnelling between branches, on forces from r²SCAN", "program": "The DFT code, phono3py 4.13 and FourPhonon 1.3, with our own scripts for the force constants", "known_error": "In our test of r²SCAN near 300 K on 44 crystals that are bonded in three dimensions, it lay typically 13% above single crystals' measured values and 50% above polycrystals', and one in ten was off by a factor of 2."}, "notes": ["The conductivity is a mean over directions, for the perfect lattice as it is at 0 K, whether or not that survives to this temperature.", "The force constants were fitted to the forces in 100 randomly displaced supercells, with Born charges found by perturbation theory with r²SCAN.", "The strongest bonds set the cubic forces' share, which says little of a loosely held atom.", "The carriers' medians are weighted by the heat that each mode carries, and that of the free path needn't be the product of the other two. These medians follow whichever modes still carry the heat, so more scattering can raise them.", "Branches are counted from the lowest at each wavevector.", "The phonons' mesh has 630 wavevectors, and a listed mode's share of the heat is that of all its equivalent wavevectors together. The modes nearest Γ also stand for the longer waves that the mesh misses, so their shares, and those of the lowest frequencies, depend on the mesh.", "Tunnelling between branches is in the conductivity, and is left out of the shares of the heat and of the medians.", "The grains' walls are taken to scatter every phonon. The values by axis within one grain have the bulk crystal's tunnelling.", "An element's sites are numbered in the order in which the structure lists them.", "Wavevectors q are in the reciprocal axes of the conventional cell. After ≡ comes the shortest equivalent one.", "The remaining notes are on the crystal's structure and ground state.", "The gap in r²SCAN is typically 20 to 30% too narrow, by our tests."], "structure": {"cell": {"a": 8.235, "b": 9.185, "c": 5.159}, "sites": [["Ba", "2a", 0, 0, 0], ["Ca", "2b", 0, 0.5, 0.4207], ["Ga", "8e", 0.2084, 0.3325, 0.9495], ["O", "4c", 0.1925, 0, 0.5633], ["O", "4d", 0, 0.3262, 0.0786], ["O", "8e", 0.2047, 0.3345, 0.5918]], "relaxed_in": "r²SCAN", "starting_structure": "a measured one from the Crystallography Open Database"}, "values": {"conductivity_W_per_m_K": 2.7, "conductivity_by_axis_W_per_m_K": {"a": 2.6, "b": 2.6, "c": 2.8}, "isotopically_pure_conductivity_W_per_m_K": 2.7, "conductivity_in_100_nm_grains_W_per_m_K": 2.1, "conductivity_by_axis_within_one_100_nm_grain_W_per_m_K": {"a": 2.0, "b": 2.1, "c": 2.1}, "frequency_below_which_heat_is_carried_in_100_nm_grains_cm-1": {"50%": 60, "90%": 249}, "percent_of_heat_by_the_lowest_three_branches_in_100_nm_grains": 61, "lattice_thermal_diffusivity_mm2_per_s": 1.2, "isochoric_heat_capacity_MJ_per_m3_K": 2.29, "heat_carriers": {"median_free_path_nm": 23, "median_speed_km_per_s": 2.6, "median_lifetime_ps": 8.3, "percent_of_heat_capacity_that_carries_half_the_heat": 0.71}, "frequency_below_which_heat_is_carried_cm-1": {"50%": 49, "90%": 225}, "percent_of_heat_by_frequency_cm-1": {"0 to 50": 51, "50 to 100": 22, "100 to 150": 9, "150 to 200": 5, "200 to 250": 5, "250 to 300": 2, "300 to 350": 2, "over 350": 3}, "percent_of_heat_by_branch": {"1": 22, "2": 30, "3": 19, "4": 2, "5": 1, "6": 2, "7 to 42": 24}, "modes_that_carry_the_most_heat": [{"branch": 3, "at": "q = (1/7, 0, 0)", "equivalent_wavevectors": 2, "frequency_cm-1": 31, "speed_km_per_s": 5.3, "lifetime_ps": 27, "percent_of_heat": 3.3}, {"branch": 2, "at": "q = (1/7, 0, 1/9)", "equivalent_wavevectors": 4, "frequency_cm-1": 30, "speed_km_per_s": 3.1, "lifetime_ps": 35, "percent_of_heat": 3.1}, {"branch": 1, "at": "q = (0, 0, 1/9)", "equivalent_wavevectors": 2, "frequency_cm-1": 20, "speed_km_per_s": 2.8, "lifetime_ps": 60, "percent_of_heat": 2.8}, {"branch": 2, "at": "q = (0, 1/5, 0)", "equivalent_wavevectors": 2, "frequency_cm-1": 21, "speed_km_per_s": 2.8, "lifetime_ps": 49, "percent_of_heat": 2.3}, {"branch": 3, "at": "q = (0, 0, 1/9)", "equivalent_wavevectors": 2, "frequency_cm-1": 42, "speed_km_per_s": 5.5, "lifetime_ps": 13, "percent_of_heat": 2.2}, {"branch": 1, "at": "q = (1/7, 1/5, 0)", "equivalent_wavevectors": 4, "frequency_cm-1": 27, "speed_km_per_s": 2.8, "lifetime_ps": 28, "percent_of_heat": 2.1}, {"branch": 3, "at": "q = (0, 1/5, 0)", "equivalent_wavevectors": 2, "frequency_cm-1": 43, "speed_km_per_s": 5.5, "lifetime_ps": 12, "percent_of_heat": 2.1}, {"branch": 2, "at": "q = (1/7, 1/5, 0)", "equivalent_wavevectors": 4, "frequency_cm-1": 30, "speed_km_per_s": 3.1, "lifetime_ps": 23, "percent_of_heat": 2.0}], "heat_capacity_weighted_anharmonic_linewidth_percent_of_frequency": 2.5, "cubic_forces_at_classical_thermal_displacements_percent_of_harmonic": 18, "four_phonon_percent_of_heat_carrying_phonons_scattering": 12, "tunnelling_percent_of_conductivity": 13}, "ground_state": {"method": "r²SCAN", "program": "dft", "energy_above_hull_meV_per_atom": 0, "magnetic_order": "none"}, "notes_on_the_results": {"notes": ["The conductivity would be 14% higher without four-phonon scattering, and unchanged in the relaxation-time approximation.", "Our own correction for the longest sound waves, which phono3py's mesh samples poorly, gives 13% of the conductivity.", "Tunnelling isn't calculated again for the mean values without four-phonon scattering, with one isotope of each element and in grains, but is held at 0.36 W/(m K).", "By the fitted force constants, the lowest optical mode at Γ is 81 cm⁻¹, moving the atoms mostly along c, with 76% of its kinetic energy on Ba and 14% on Ga; and the lowest mode of the waves that double the cell, at the zone-boundary point q = (0, 0, 1) ≡ (0, 1, 0), is 51 cm⁻¹, with 48% of its kinetic energy on O (36% on O1) and 39% on Ga.", "A separate calculation of its harmonic spectrum, by frozen waves, found no imaginary mode at its own wavevectors."]}, "run_times": {"this_property": ["Drawing of randomly displaced supercells: 1 s on 4 vCPUs (Intel Xeon).", "r²SCAN single point, 48 runs: from 11 s (42 atoms, 4 k-points) to 25 s (56 atoms, 4 k-points) on 4 vCPUs (AMD EPYC), summing to 15 min.", "r²SCAN single point, 56 runs: from 7 s (42 atoms, 12 k-points) to 24 s (70 atoms, 12 k-points) on 16 vCPUs (AMD EPYC), summing to 11 min.", "r²SCAN DFPT permittivity and Born charges with their ground state (14 atoms, 45 k-points, further k-points of its own for the field's response): 12 s on 16 vCPUs (AMD EPYC).", "phono3py and FourPhonon, phonon Boltzmann transport with three-phonon scattering and randomly sampled four-phonon processes, after a fit of force constants to given forces (14 atoms, 630 three-phonon q-points): 5.3 min on 16 vCPUs (Intel Xeon).", "Together these used 5.4 vCPU-hours."]}}